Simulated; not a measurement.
{"material": "amorphous Si₇₉Ti₁₆Mg₅ oxide", "nominal_atomic_percent": {"Mg": 1.69, "O": 66.1, "Si": 26.78, "Ti": 5.42}, "how_its_cells_were_made": "The learned potential PET-MAD-S 1.6 cooled 6 melts of about 101 atoms (starting temperature 4100 to 4500 K) at 90 to 99 K/ps, with its pressure corrected to DFT's, to 45% of their starting temperature, and then to 300 K in a few ps. VASP, in r²SCAN+rVV10 without spin, then relaxed each glass's atoms and volume at 0 K. Springs kept the hot anions from pairing. So fast a quench leaves more disorder than a real glass has, and the composition may really crystallise or unmix.", "cell": "Number 2 of 6. One cell's values scatter about the glass's.", "atoms_in_the_cell": {"Mg": 1, "O": 67, "Si": 27, "Ti": 6}, "structure": {"method": "A learned potential's quench, last relaxed in r²SCAN+rVV10 by our DFT code.", "cubic_cell_side_angstrom": 11.672, "positions_angstrom": {"Mg": [[5.38, 6.4, 6.26]], "O": [[3.21, 0.94, 8.25], [0.38, 10.86, 4.95], [4.18, 5.87, 4.89], [9.37, 6.38, 4.93], [3.96, 10.42, 6.9], [9.96, 9.62, 9.72], [2.12, 5.84, 10.81], [1.86, 5.76, 7.97], [6.98, 10.02, 4.56], [8.67, 11.05, 11.48], [6.0, 11.5, 11.65], [2.79, 9.86, 4.62], [4.42, 5.85, 10.34], [9.19, 3.7, 6.02], [11.57, 7.41, 10.68], [9.0, 3.64, 10.16], [7.1, 2.05, 11.09], [7.96, 5.06, 7.88], [10.78, 3.56, 8.18], [6.95, 7.35, 7.0], [11.18, 4.53, 3.2], [7.04, 5.09, 5.48], [0.24, 6.81, 5.51], [1.9, 1.16, 10.5], [5.66, 8.73, 2.65], [7.51, 4.38, 0.55], [5.29, 2.0, 1.34], [9.41, 0.44, 9.19], [5.03, 1.07, 6.35], [6.89, 9.18, 0.41], [2.51, 0.56, 5.7], [1.99, 4.57, 4.17], [0.08, 3.62, 5.68], [11.25, 2.37, 10.55], [9.3, 7.17, 8.54], [4.22, 4.26, 0.64], [4.5, 1.62, 10.48], [10.12, 10.44, 6.75], [7.58, 0.38, 6.92], [11.28, 11.47, 10.92], [6.81, 2.87, 6.81], [2.01, 0.14, 3.07], [2.89, 3.35, 9.31], [11.33, 4.91, 10.28], [2.84, 8.06, 6.6], [7.23, 6.87, 1.36], [6.98, 1.28, 4.57], [9.64, 5.68, 1.27], [4.36, 3.79, 3.22], [4.98, 8.52, 5.27], [6.85, 6.68, 9.52], [0.53, 1.27, 1.12], [0.76, 2.31, 3.54], [4.78, 7.41, 0.61], [7.06, 7.35, 4.23], [2.74, 2.36, 1.74], [4.8, 5.4, 8.05], [3.2, 5.96, 2.32], [7.92, 5.09, 3.1], [0.5, 5.73, 1.04], [10.34, 8.84, 4.74], [6.36, 4.13, 9.87], [10.39, 1.5, 6.65], [9.52, 11.31, 4.33], [7.53, 11.23, 2.09], [11.05, 7.11, 3.01], [0.31, 8.21, 7.96]], "Si": [[10.56, 3.59, 9.78], [5.72, 5.54, 9.43], [10.68, 7.28, 4.58], [0.43, 1.17, 11.19], [0.51, 5.98, 11.11], [10.53, 10.37, 5.18], [7.76, 4.14, 6.59], [3.64, 9.24, 5.84], [1.9, 11.22, 4.57], [7.79, 6.69, 8.15], [7.53, 3.57, 10.82], [11.01, 5.74, 2.15], [4.18, 3.1, 1.77], [6.58, 1.4, 6.15], [7.28, 10.73, 0.57], [8.06, 5.51, 1.54], [7.89, 6.0, 4.42], [6.12, 8.03, 1.24], [5.68, 1.41, 11.55], [3.13, 1.76, 9.64], [9.82, 11.08, 10.37], [3.47, 5.1, 3.72], [3.67, 0.35, 6.82], [1.52, 1.52, 2.36], [0.6, 3.79, 4.16], [6.17, 8.68, 4.17], [10.57, 3.11, 6.64]], "Ti": [[10.68, 8.08, 9.23], [7.77, 11.47, 3.85], [1.32, 7.15, 6.94], [3.63, 5.98, 0.56], [9.33, 0.25, 7.4], [3.09, 5.12, 9.12]]}}, "density": {"method": "The volume that VASP's r²SCAN+rVV10 gave after the learned potential's quench.", "known_error": "It was 4% from the measured density (root mean square) in 45 oxide glasses and dense films.", "g_per_cm3": 2.24}, "thermal_conductivity": {"method": "Calculated by the harmonic theory of Allen and Feldman, in r²SCAN+rVV10 without spin, by our plane-wave PAW DFT code. That relaxed the cell's atoms again at its volume, to 0.003 eV/Å, and found its force constants by perturbation theory, at 500 eV and Γ. They were interpolated to 4×4×4 wavevectors, with the long-ranged forces of the Born charges. A mode's diffusivity sums its couplings to the others by the heat flux, and we gave that sum's delta function a Gaussian's standard deviation of 1.4 meV, which is four spacings of the lower half of the modes. The modes have Bose–Einstein statistics, and the structure is frozen at every temperature. Anharmonicity, the long free paths of sound waves, any electrons' heat and a film's interfaces are left out.", "known_error": "It usually reads low, and it failed its check on films. For about 55 bulk oxide glasses at room temperature, it gave a median 0.8 of the measured value, and 0.65 to 1.1 for eight in ten. About a quarter of those were measured as diffusivities, which we multiplied by our own heat capacities. For 19 oxide and nitride films the median was 0.8 too, but that range was 0.5 to 1.6, and it predicted the changes between one laboratory's films no better than assuming none. In–Zn and In–Ga–Zn oxides read 0.45 to 0.75, and no oxide of Hf or Zr could be checked. Other temperatures are nearly unchecked, and the cold values can be much lower still, as Si₃N₄'s was at 100 K.", "at_300_k_w_per_m_k": 0.931, "along_x_y_and_z_at_300_k_w_per_m_k": [1.1, 0.809, 0.883], "by_temperature_w_per_m_k": {"100 K": 0.512, "150 K": 0.681, "200 K": 0.793, "250 K": 0.872, "300 K": 0.931, "400 K": 1.01, "500 K": 1.06, "600 K": 1.09}}, "dielectric_response": {"method": "Perturbation theory in r²SCAN+rVV10 by our DFT code, on a shifted 2×2×2 mesh, with the ions' part from the harmonic modes at Γ. One soft mode can dominate that part in a cell.", "known_error": "These weren't themselves checked against measurements. In 356 oxide cells both constants were a median 2% above those of a method in VASP, whose static constant erred by about 25% against measured oxides. That one was 1.6 to 1.8 times too high for five of nine films with much La or Zr, and only 0.4 to 0.6 of the four highest measured constants, those of Nb₂O₅, SrTa₂O₆, LaLuO₃ and a bismuth borate.", "electronic_dielectric_constant": 2.35, "static_dielectric_constant": 4.67, "mean_born_charges_e": {"Mg": 2.2, "O": -1.75, "Si": 3.4, "Ti": 3.82}}, "run_times": ["r²SCAN+rVV10 relaxation, perturbation theory with a field and Allen–Feldman sums in our DFT code (101 atoms): 526 s on 16 vCPUs (AMD EPYC)."]}